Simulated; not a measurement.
{"formula": "Ca5Y3Mn3Ti5O24", "space_group": "P1", "property": "effective masses", "method": {"name": "r²SCAN+U without spin–orbit coupling or phonons, as the bare bands' conductivity masses, averaged over each edge's carriers at 300 K", "program": "The DFT code and BoltzTraP2 26.3.1", "known_error": "We have no test on magnets, whose masses depend strongly on the functional and the U."}, "notes": ["A carrier's mass is the harmonic mean over directions.", "The distance to the next band is the least at one k-point, among the states within 0.1 eV of the edge.", "A density-of-states mass is that of one band with both spins which would hold as many carriers.", "The moments are held in their order, which a real crystal may have lost at 300 K. Another order, even of nearly the same energy, can halve or double a heavy mass.", "These masses can depend strongly on the U, and with the same U two codes differed by a quarter in one of our tests. Real carriers in such a crystal may hop as small polarons, which are left out.", "Coordinates of k are in the reciprocal axes of the conventional cell.", "The remaining notes are on the crystal's structure and ground state.", "In our tests on oxides, the gap in r²SCAN with a U missed measured ones by 0.5 eV on average, and was about as often too wide as too narrow.", "r²SCAN+U can choose the wrong magnetic order, or give one to a crystal that really has none."], "caution": "Some of these results are doubtful; see the notes after them.", "values": {"electron_mass_mₑ": 2.3, "electron_masses_by_direction_mₑ": {"at 8° from [110]": 1.2, "at 10° from [1−10]": 2.4, "along c": 12}, "electron_density_of_states_mass_mₑ": 1.4, "effective_density_of_conduction_states_at_300_K_per_cm3": 4.1e+19, "conduction_bottom_at": "zone-boundary point k = (0.5, −0.5, 0)", "distance_to_the_next_conduction_band_of_its_spin_eV": 0.57, "distance_to_the_conduction_bottom_of_the_other_spin_eV": 0.48, "hole_mass_mₑ": 1.5, "hole_masses_by_direction_mₑ": {"along [110]": 0.58, "at 2° from [1−10]": 4.1, "along c": 27}, "hole_density_of_states_mass_mₑ": 2.5, "effective_density_of_valence_states_at_300_K_per_cm3": 1e+20, "valence_top_at": "near k = (0.4, 0.08, −0.5)", "distance_to_the_next_valence_band_of_its_spin_eV": 0.01, "distance_to_the_valence_top_of_the_other_spin_eV": 1.91}, "structure": {"cell": {"a": 5.338, "b": 5.558, "c": 15.143, "alpha": 90.11, "beta": 90.16, "gamma": 90.49}, "sites": [["Ca", "1a", 0, 0, 0], ["Ca", "1a", -0.008, 0.9932, 0.4957], ["Ca", "1a", 0.472, 0.4981, 0.4964], ["Ca", "1a", 0.4905, 0.3997, 0.7446], ["Ca", "1a", 0.9737, 0.8977, 0.7438], ["Y", "1a", 0.471, 0.5107, 0.0009], ["Y", "1a", 0.5006, 0.3722, 0.2461], ["Y", "1a", 0.9655, 0.8727, 0.2466], ["Mn", "1a", 0.4761, 0.938, 0.372], ["Mn", "1a", 0.4827, 0.9428, 0.1223], ["Mn", "1a", 0.9875, 0.4383, 0.1215], ["Ti", "1a", 0.4898, 0.9593, 0.8725], ["Ti", "1a", 0.4823, 0.9516, 0.6191], ["Ti", "1a", 0.9772, 0.4537, 0.8719], ["Ti", "1a", 0.9912, 0.4386, 0.3724], ["Ti", "1a", 0.9786, 0.4494, 0.6207], ["O", "1a", 0.063, 0.4648, 0.7474], ["O", "1a", 0.0914, 0.473, 0.2461], ["O", "1a", 0.1711, 0.7448, 0.3921], ["O", "1a", 0.1897, 0.7325, 0.601], ["O", "1a", 0.1969, 0.7276, 0.8971], ["O", "1a", 0.1999, 0.7492, 0.0975], ["O", "1a", 0.275, 0.2327, 0.6009], ["O", "1a", 0.2815, 0.2615, 0.3918], ["O", "1a", 0.2855, 0.2596, 0.0987], ["O", "1a", 0.29, 0.2404, 0.8976], ["O", "1a", 0.3787, 0.971, 0.2501], ["O", "1a", 0.4033, 0.9647, 0.7476], ["O", "1a", 0.5626, 0.9176, 0.4958], ["O", "1a", 0.5778, 0.9112, 0.9943], ["O", "1a", 0.6931, 0.6528, 0.6422], ["O", "1a", 0.6917, 0.6459, 0.8513], ["O", "1a", 0.695, 0.6258, 0.1464], ["O", "1a", 0.6966, 0.6308, 0.3395], ["O", "1a", 0.7731, 0.1528, 0.6424], ["O", "1a", 0.7744, 0.1283, 0.1514], ["O", "1a", 0.7834, 0.1473, 0.8491], ["O", "1a", 0.7853, 0.1434, 0.3438], ["O", "1a", 0.8843, 0.4148, 0.9953], ["O", "1a", 0.8982, 0.4177, 0.4968]], "relaxed_in": "r²SCAN+U (U = 1.7 eV on Mn and 1.4 eV on Ti)", "starting_structure": "a calculated one from the Materials Project"}, "ground_state": {"method": "r²SCAN+U", "program": "dft", "energy_above_hull_meV_per_atom": 15, "magnetic_order": "ferromagnetic", "kind_of_order_is_decided_in_this_method": false}, "notes_on_the_results": {"notes": ["The gap of these bands, 0.61 eV, is well under HSE06's, 1.84, but HSE06 can overstate the gaps of such compounds, so either may be the nearer.", "The remaining notes are on the crystal's structure and ground state.", "The magnetic order is undecided, since the lowest states are too close to rank with confidence."]}, "run_times": {"this_property": ["r²SCAN+U single point with band energies, 11 runs (40 atoms, 128 k-points, spin-polarised): from 2.5 min (bands at 1 k-point) to 5.8 min (bands at 135 k-points) on 16 vCPUs (AMD EPYC), summing to 52 min.", "BoltzTraP2, band interpolation and Boltzmann transport (40 atoms, 7 bands, 634 irreducible k-points): 29 s on 4 vCPUs (AMD EPYC).", "Together these used 14 vCPU-hours."]}}